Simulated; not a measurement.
{"formula": "Mg2Rh5AuB2", "space_group": "P4/mbm", "property": "Bader charges", "method": {"name": "r²SCAN, with Bader's analysis of the density", "program": "our DFT code", "known_error": "In our tests on over 100 crystals, our DFT code's and VASP's mean charges of an element differed by 0.01 e in the median, and by about 0.3 e at most, in perchlorates, where our DFT code's match a calculation with all the electrons."}, "notes": ["A Bader charge is not an oxidation state: in a salt it's usually smaller, and in an alloy it also counts how the atoms share the space.", "Our own script averages the atoms' charges, and gives any maximum of the density on a bond between two like atoms of a non-metal or metalloid to those atoms.", "Electrons between the atoms, as in an electride, count as an atom's unless the density has a maximum there.", "The values leave out spin–orbit coupling."], "structure": {"cell": {"a": 9.566, "c": 2.93}, "sites": [["Mg", "4g", 0.1776, 0.6776, 0], ["Rh", "2c", 0, 0.5, 0.5], ["Rh", "8j", 0.0709, 0.2264, 0.5], ["Au", "2a", 0, 0, 0], ["B", "4g", 0.3759, 0.8759, 0]], "relaxed_in": "r²SCAN", "starting_structure": "a calculated one from the Alexandria database"}, "values": {"mean_charges_e": {"Mg": 1.63, "Rh": -0.58, "Au": -0.45, "B": 0.05}, "mean_basin_volumes_Å3": {"Mg": 5.6, "Rh": 18.2, "Au": 17.8, "B": 7.1}}, "ground_state": {"method": "r²SCAN", "program": "our DFT code", "energy_above_hull_meV_per_atom": 0, "magnetic_order": "none"}, "run_times": {"this_property": ["Our DFT code, r²SCAN single point with Bader charges (20 atoms, 324 k-points): 22 s on 16 vCPUs (AMD EPYC)."]}}